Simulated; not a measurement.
{"material": "amorphous SiO₂/largely crystalline HfO₂ with an oxide layer of Ga", "family": "dipole layers between amorphous silica and largely crystalline hafnia", "design": {"dopant": "Ga", "codopant": null, "share": 50}, "added_cations_1e14_per_cm2": {"Ga": 7.26}, "method": "Learned potentials made this structure. NEP89 quenched the two films, and PET-MAD relaxed them, and then, with every mass set to 25 u, melted the middle of the stack at 5000 K, held it at 3200 K for 4.5 ps, cooled it to 1400 K in 9 ps and then to 100 K, and relaxed it. r²SCAN at 500 eV (PAW, Γ point, dipole correction) then relaxed it for up to 12 steps, towards 0.12 eV/Å. Atoms tagged 0 stayed where the potentials put them, and those tagged 2 moved as one body. The undoped stacks' and crystalline oxides' values were calculated beforehand in the DFT code, with the same PAW files. A threshold shift is the vacuum step of a blank, which is the same stack with a layer of HfO₂, less this stack's.", "check_against_measurements": "This method missed its check: for six elements, differences between mean shifts were 0.32 V off, where 0.25 was allowed and predicting no change gives 0.44. That supports a large change's direction, and not its size. The other quantities are unchecked. No measured shift was compared for Ga.", "limits": "There is no silicon channel, gate metal or fixed charge, and the layer was put at the interface by hand. The potentials have no explicit long-range electrostatics. PET-MAD's energies favour large dipoles more than r²SCAN's do, so it probably exaggerates differences between layers. The slab's free faces can set its gap. The melt's height is fixed by an assumed volume for each oxide, which the added thickness mostly repeats.", "note": "This is one small glass. Its step scatters from glass to glass by 0.6 to 1.2 V, depending on the layer, so only the mean of many is a prediction. A state's shares are as the DFT code divides it among the atoms, and another division would give other shares.", "zero_of_the_shifts": "The blank only adds HfO₂ to HfO₂, which should shift nothing, yet its vacuum step lies 0.26 ± 0.05 V from that of the stack with no layer, for an unknown cause. So the zero of these shifts is unsure by about that much, and those from the blank were mostly more negative than the measured ones.", "threshold_shift_of_all_cells_V": {"mean": 0.137, "standard_error": 0.067, "cells": 128, "mean_from_the_stack_with_no_layer": 0.402}, "r2SCAN": {"vacuum_step_hafnia_less_silica_eV": -2.285, "slab_gap_eV": 3.895, "highest_filled_state_shares": {"Si": 0.01, "O": 0.93, "Hf": 0.01, "Ga": 0.05}, "lowest_empty_state_shares": {"Si": 0.0, "O": 0.39, "Hf": 0.6, "Ga": 0.0}, "threshold_shift_V": 0.444, "largest_force_left_eV_per_angstrom": 0.116, "dopants": {"Ga": {"effective_coordination_number": 3.99, "oxygen_bond_angstrom": 1.871, "share_of_its_oxygens_on_Si": 0.64, "share_of_its_oxygens_on_Hf": 0.48}}, "Si_O_Si_bridges": 37, "oxygens_on_one_Si": 24, "O_O_bonds": 0}, "structure_from_the_learned_potentials": {"cell_angstrom": [10.5, 10.5, 29.0], "elements": "Si O O O O Si Si O O O Si O Si O O Si Si O Si Si O O O O O O O Si O O Si O O O O O O O Si O Si Si O O Si O Si O O O O Si O O O O Si O O O Si O O Si O O Si O O Si Si Si O O O O Hf O O Hf Hf O O O O O Hf O O O O O Hf O O O Hf O O O O O O Hf O O Hf Hf Hf O O O O O Hf O O Hf Hf Hf O O Hf O O Hf O O O O Hf Hf O O Hf O Hf O Hf Hf O Hf Hf O Ga O O Ga O O Ga O O O Ga Ga O O Ga Ga O O Ga O", "tags": "11111010010010001101010101001101001111001001101010010010000111100101101111211121121112111212112221221111212212122111111222222121212211222212222211111111111111111111", "positions_angstrom": [[8.473, 2.22, 16.074], [5.63, 8.728, 10.189], [4.409, 0.087, 11.633], [7.039, 9.516, 12.289], [6.76, 8.764, 16.055], [1.683, 9.349, 6.161], [9.114, 6.989, 9.836], [3.358, 4.165, 8.757], [4.925, 0.256, 5.919], [8.578, 8.416, 10.428], [9.61, 0.079, 6.345], [5.833, 0.377, 8.385], [3.388, 1.348, 11.674], [0.012, 7.313, 9.037], [5.95, 8.423, 5.589], [5.747, 9.278, 8.655], [8.568, 2.098, 10.241], [10.263, 6.172, 14.894], [7.364, 8.308, 6.433], [4.885, 2.561, 14.131], [2.105, 6.207, 8.004], [6.484, 5.683, 11.364], [8.967, 1.576, 6.167], [4.243, 2.096, 15.607], [4.511, 8.769, 7.71], [5.061, 9.717, 13.897], [7.072, 8.589, 8.017], [4.584, 9.181, 6.116], [7.894, 0.659, 10.603], [1.819, 0.991, 12.095], [1.116, 0.447, 8.466], [3.9, 2.365, 12.865], [8.209, 4.13, 6.858], [3.106, 8.949, 5.438], [6.161, 1.601, 14.13], [4.746, 7.916, 12.412], [8.003, 3.458, 10.947], [3.168, 4.811, 15.956], [8.014, 2.541, 7.089], [8.266, 6.064, 8.758], [8.333, 9.768, 11.334], [0.682, 6.831, 7.633], [0.907, 7.991, 6.554], [9.851, 10.122, 11.94], [6.111, 7.131, 16.386], [1.533, 2.036, 8.451], [0.192, 9.039, 17.965], [8.243, 2.182, 8.661], [1.676, 5.083, 10.547], [2.145, 10.183, 7.473], [6.48, 2.259, 6.682], [0.473, 0.613, 11.243], [10.131, 0.107, 7.903], [10.202, 5.732, 6.977], [4.977, 6.918, 15.206], [7.892, 6.78, 6.264], [8.597, 5.654, 7.208], [3.987, 2.076, 7.491], [8.492, 9.428, 6.026], [9.108, 5.97, 11.137], [1.687, 5.394, 12.161], [3.84, 6.445, 9.878], [10.136, 1.919, 10.704], [5.31, 1.259, 7.123], [0.48, 10.253, 5.467], [3.445, 1.996, 10.188], [3.064, 2.584, 8.689], [1.127, 10.354, 9.956], [1.06, 6.917, 12.258], [2.675, 5.5, 9.324], [5.396, 9.422, 12.226], [7.889, 4.95, 11.63], [9.287, 9.973, 18.053], [2.158, 2.621, 17.996], [1.928, 9.275, 21.748], [9.343, 2.307, 17.492], [7.293, 9.203, 18.119], [1.672, 5.373, 18.034], [8.926, 9.275, 21.747], [3.62, 9.259, 18.009], [2.08, 6.697, 19.454], [3.678, 8.949, 23.561], [7.188, 7.912, 19.671], [7.324, 2.572, 19.364], [0.132, 0.118, 20.008], [1.923, 1.302, 21.547], [0.243, 3.966, 18.158], [0.149, 5.42, 19.937], [3.739, 5.498, 19.886], [5.427, 4.023, 21.747], [0.22, 8.137, 16.582], [8.928, 4.027, 21.75], [5.357, 6.757, 19.469], [0.14, 2.565, 19.642], [3.676, 1.256, 23.501], [0.176, 6.508, 23.512], [3.678, 10.388, 22.03], [3.219, 5.347, 12.723], [7.177, 6.507, 23.506], [1.928, 4.027, 21.745], [0.784, 4.318, 12.989], [7.241, 0.114, 19.776], [3.663, 0.452, 19.658], [5.582, 1.428, 19.353], [0.18, 3.697, 23.56], [7.054, 5.362, 19.873], [5.427, 7.802, 23.137], [0.176, 10.39, 22.031], [6.985, 4.17, 18.148], [7.176, 3.697, 23.562], [2.543, 7.184, 14.692], [0.176, 8.95, 23.56], [8.925, 1.303, 21.55], [5.335, 4.179, 14.25], [5.746, 0.197, 15.572], [8.203, 4.74, 13.257], [5.066, 3.048, 18.18], [9.039, 1.274, 19.356], [8.914, 6.585, 19.392], [8.926, 7.803, 23.138], [8.928, 6.554, 21.553], [3.678, 6.507, 23.509], [5.426, 2.551, 23.136], [5.424, 1.302, 21.55], [0.176, 1.257, 23.503], [1.735, 1.222, 19.418], [7.175, 8.948, 23.561], [3.735, 8.091, 19.738], [5.425, 6.55, 21.553], [8.404, 7.529, 17.571], [8.927, 2.552, 23.136], [1.926, 7.804, 23.141], [7.587, 0.877, 16.263], [5.889, 5.788, 17.531], [0.177, 5.142, 22.038], [5.428, 9.273, 21.745], [3.678, 5.14, 22.036], [7.178, 1.256, 23.508], [1.537, 6.291, 16.196], [7.178, 5.139, 22.035], [1.926, 6.554, 21.556], [1.927, 2.552, 23.133], [7.178, 10.39, 22.034], [3.677, 3.698, 23.561], [8.985, 7.494, 15.733], [9.339, 2.573, 14.777], [3.915, 9.595, 16.047], [3.939, 8.384, 14.574], [1.572, 10.03, 18.072], [0.182, 7.905, 19.179], [3.88, 5.52, 14.39], [7.379, 6.323, 15.557], [2.564, 7.579, 17.572], [9.092, 8.381, 14.122], [10.276, 4.152, 14.464], [10.293, 7.352, 13.361], [5.531, 0.102, 17.818], [5.393, 8.019, 17.782], [7.09, 4.703, 14.681], [5.188, 6.91, 10.916], [0.538, 4.292, 16.173], [7.403, 3.543, 16.176], [3.569, 3.265, 16.947], [8.904, 4.944, 18.131]]}, "structure_after_r2SCAN": {"cell_angstrom": [10.5, 10.5, 29.0], "elements": "Si O O O O Si Si O O O Si O Si O O Si Si O Si Si O O O O O O O Si O O Si O O O O O O O Si O Si Si O O Si O Si O O O O Si O O O O Si O O O Si O O Si O O Si O O Si Si Si O O O O Hf O O Hf Hf O O O O O Hf O O O O O Hf O O O Hf O O O O O O Hf O O Hf Hf Hf O O O O O Hf O O Hf Hf Hf O O Hf O O Hf O O O O Hf Hf O O Hf O Hf O Hf Hf O Hf Hf O Ga O O Ga O O Ga O O O Ga Ga O O Ga Ga O O Ga O", "tags": "11111010010010001101010101001101001111001001101010010010000111100101101111211121121112111212112221221111212212122111111222222121212211222212222211111111111111111111", "positions_angstrom": [[8.45, 2.167, 15.823], [5.62, 8.734, 10.207], [4.344, 0.051, 11.427], [7.009, 9.512, 12.201], [6.738, 8.765, 15.774], [1.683, 9.349, 6.161], [9.104, 7.038, 9.798], [3.358, 4.165, 8.757], [4.925, 0.256, 5.919], [8.582, 8.468, 10.373], [9.61, 0.079, 6.345], [5.833, 0.377, 8.385], [3.361, 1.319, 11.602], [0.012, 7.313, 9.037], [5.95, 8.423, 5.589], [5.747, 9.278, 8.655], [8.599, 2.111, 10.221], [10.208, 6.201, 14.64], [7.364, 8.308, 6.433], [4.915, 2.571, 13.964], [2.105, 6.207, 8.004], [6.5, 5.666, 11.385], [8.967, 1.576, 6.167], [4.263, 2.083, 15.418], [4.511, 8.769, 7.71], [5.013, 9.792, 13.646], [7.072, 8.589, 8.017], [4.584, 9.181, 6.116], [7.897, 0.707, 10.636], [1.814, 0.976, 12.082], [1.116, 0.447, 8.466], [3.907, 2.349, 12.743], [8.209, 4.13, 6.858], [3.106, 8.949, 5.438], [6.215, 1.647, 13.949], [4.688, 7.911, 12.334], [8.065, 3.511, 10.872], [3.13, 4.802, 15.721], [8.014, 2.541, 7.089], [8.266, 6.064, 8.758], [8.341, 9.796, 11.324], [0.682, 6.831, 7.633], [0.907, 7.991, 6.554], [9.858, 10.129, 11.921], [6.088, 7.142, 16.122], [1.533, 2.036, 8.451], [0.173, 9.063, 17.656], [8.243, 2.182, 8.661], [1.607, 5.054, 10.446], [2.145, 10.183, 7.473], [6.48, 2.259, 6.682], [0.478, 0.607, 11.224], [10.131, 0.107, 7.903], [10.202, 5.732, 6.977], [4.969, 6.918, 14.947], [7.892, 6.78, 6.264], [8.597, 5.654, 7.208], [3.987, 2.076, 7.491], [8.492, 9.428, 6.026], [9.11, 6.076, 11.166], [1.684, 5.405, 12.034], [3.833, 6.464, 9.848], [10.16, 1.92, 10.679], [5.31, 1.259, 7.123], [0.48, 10.253, 5.467], [3.431, 2.019, 10.163], [3.064, 2.584, 8.689], [1.135, 10.338, 9.949], [1.107, 6.942, 12.105], [2.675, 5.5, 9.324], [5.378, 9.404, 11.972], [7.93, 4.963, 11.576], [9.271, 9.983, 17.766], [2.124, 2.638, 17.722], [1.899, 9.313, 21.443], [9.339, 2.298, 17.222], [7.276, 9.23, 17.814], [1.626, 5.392, 17.742], [8.897, 9.313, 21.441], [3.584, 9.272, 17.708], [2.051, 6.716, 19.146], [3.649, 8.987, 23.255], [7.155, 7.938, 19.378], [7.297, 2.569, 19.068], [0.109, 0.126, 19.709], [1.894, 1.34, 21.241], [0.214, 3.974, 17.882], [0.119, 5.451, 19.647], [3.712, 5.514, 19.585], [5.398, 4.061, 21.441], [0.176, 8.178, 16.269], [8.899, 4.065, 21.444], [5.33, 6.778, 19.168], [0.112, 2.571, 19.366], [3.648, 1.294, 23.195], [0.147, 6.546, 23.206], [3.65, 10.426, 21.725], [3.245, 5.319, 12.515], [7.148, 6.545, 23.201], [1.899, 4.065, 21.44], [0.781, 4.341, 12.848], [7.209, 0.128, 19.478], [3.632, 0.475, 19.372], [5.547, 1.43, 19.054], [0.151, 3.735, 23.254], [7.024, 5.381, 19.59], [5.398, 7.84, 22.831], [0.147, 10.428, 21.726], [6.96, 4.175, 17.895], [7.147, 3.735, 23.256], [2.549, 7.154, 14.454], [0.147, 8.988, 23.254], [8.896, 1.341, 21.244], [5.336, 4.189, 14.059], [5.722, 0.188, 15.312], [8.274, 4.703, 13.183], [5.03, 3.066, 17.936], [9.015, 1.281, 19.052], [8.89, 6.611, 19.084], [8.897, 7.841, 22.832], [8.899, 6.592, 21.247], [3.649, 6.545, 23.203], [5.397, 2.589, 22.831], [5.396, 1.34, 21.245], [0.148, 1.295, 23.198], [1.702, 1.232, 19.114], [7.146, 8.986, 23.256], [3.709, 8.108, 19.441], [5.396, 6.588, 21.248], [8.379, 7.548, 17.281], [8.898, 2.59, 22.83], [1.897, 7.842, 22.835], [7.568, 0.83, 16.083], [5.858, 5.785, 17.259], [0.148, 5.18, 21.732], [5.399, 9.311, 21.439], [3.649, 5.178, 21.73], [7.149, 1.294, 23.202], [1.473, 6.32, 15.907], [7.149, 5.177, 21.729], [1.897, 6.592, 21.25], [1.898, 2.59, 22.827], [7.149, 10.428, 21.728], [3.648, 3.736, 23.255], [8.952, 7.518, 15.429], [9.316, 2.496, 14.525], [3.884, 9.562, 15.762], [3.938, 8.371, 14.25], [1.543, 10.054, 17.764], [0.158, 7.926, 18.869], [3.865, 5.53, 14.192], [7.359, 6.325, 15.323], [2.508, 7.602, 17.291], [8.968, 8.313, 13.771], [10.173, 4.128, 14.232], [10.153, 7.255, 13.017], [5.477, 0.096, 17.538], [5.365, 8.021, 17.49], [7.06, 4.698, 14.525], [5.145, 6.802, 10.944], [0.457, 4.298, 15.909], [7.389, 3.502, 15.953], [3.542, 3.279, 16.701], [8.868, 4.959, 17.86]]}, "run_times": ["melt and quench of 2 cells with the learned potential PET-MAD, 64 runs (164 atoms): 2,658 to 6,344 s each on 4 vCPUs (AMD EPYC, Intel Xeon).", "r²SCAN relaxation, 128 runs (164 atoms): 89 to 1,094 s each on 16 vCPUs (AMD EPYC, Intel Xeon).", "HSE06 single point, 4 runs (164 atoms): 358 to 728 s each on 16 vCPUs (AMD EPYC, Intel Xeon)."]}